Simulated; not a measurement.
{"formula": "La2RhPt7P", "space_group": "Amm2", "property": "plasma frequency and Fermi velocity", "method": {"name": "r²SCAN", "program": "The DFT code and BoltzTraP2 26.3.1", "known_error": "In our tests on 28 metals, its plasma frequencies missed the measured ones by 13% in the median and were mostly too high, most of all in the magnets Fe and FeSn, at 1.7 and 2.6 times the measured."}, "notes": ["BoltzTraP2 interpolated the bands from 1187 irreducible k-points. The sums over the Fermi surface are at 300 K, without spin–orbit coupling. The plasma frequency is Drude's, unscreened. All electrons are taken to have one mean free path λ, which isn't calculated. Correlations that make electrons heavier are left out."], "structure": {"cell": {"a": 4.273, "b": 17.524, "c": 5.416}, "sites": [["La", "4d", 0, 0.1208, 0], ["Rh", "2b", 0.5, 0, 0.1283], ["Pt", "2a", 0, 0, 0.4979], ["Pt", "4d", 0, 0.2006, 0.4969], ["Pt", "4e", 0.5, 0.1091, 0.4979], ["Pt", "4e", 0.5, 0.2481, 0.2414], ["P", "2b", 0.5, 0, 0.725]], "relaxed_in": "r²SCAN", "starting_structure": "a calculated one, made by putting other elements into a structure from the Materials Project or the Crystallography Open Database and relaxing it with the learned potential PET-OMat"}, "values": {"plasma_frequency_eV": 3.78, "rms_fermi_velocity_1e5_m_per_s": 5.0, "resistivity_times_mean_free_path_1e-16_ohm_m2": 17.9, "lowest_plasma_frequency_eV": 2.79, "highest_plasma_frequency_eV": 4.72, "resistivity_times_mean_free_path_along_best_axis_1e-16_ohm_m2": 11.4, "resistivity_times_mean_free_path_along_worst_axis_1e-16_ohm_m2": 31.5}, "ground_state": {"method": "r²SCAN", "program": "dft", "energy_above_hull_meV_per_atom": 19, "magnetic_order": "none"}, "notes_on_the_results": {"notes": ["The plasma frequency is 4.72 eV along a, 3.58 along c and 2.79 along b, with a root mean square of 3.78. On their own k-mesh, these sums have 0.40 states per eV and atom at the Fermi level.", "The resistivity times λ is 11.4 × 10⁻¹⁶ Ω m² along a, 20.4 along c and 31.5 along b, with a harmonic mean of 17.9."]}, "run_times": {"this_property": ["r²SCAN single point with band energies, 8 runs (11 atoms, 240 k-points): from 21 s (bands at 79 k-points) to 77 s (bands at 320 k-points) on 16 vCPUs, summing to 5.7 min.", "BoltzTraP2, band interpolation and Boltzmann transport, 4 runs (11 atoms): from 3 s (4 bands, 79 irreducible k-points) to 12 s (6 bands, 1,187 irreducible k-points) on 4 vCPUs (AMD EPYC), summing to 24 s.", "Together these used 93 vCPU-minutes."]}}